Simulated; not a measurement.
{"formula": "LaTa3O9", "space_group": "Pnma", "property": "point defect", "of": {"defect": "N on O's site", "site": ["O", "8d", 0.0271, 0.0327, 0.1565]}, "method": {"name": "r²SCAN supercell at one k-point, searched from several starting structures in PBEsol, corrected for its size, and set against HSE06's band edges", "program": "VASP 6.6.1, with our DFT code for the band edges and the permittivity, and pydefect 0.10.1 for the correction", "known_error": "Twenty-four acceptors' levels were 0.26 eV from measured ones on average, and mostly too deep; formation energies were 0.5 eV off for Schottky and Frenkel pairs, nearly all in halides, and a like calculation of neutral oxygen vacancies was 0.8 eV off."}, "notes": ["Its structure at a charge of +1 isn't described here, and may differ by bonds that are broken or made. Only the nearest neighbours are listed, so longer bonds may be left out. In such a compound of Ta, HSE06's gap may be too wide as well as too narrow, and the levels' depths err with it. The edges' error also passes into the formation energies of charged states, and of those with a shallow or localised carrier.", "The remaining notes are on the crystal's structure and ground state.", "In a wide-gap oxide of Ti, V, Nb, Ta, Mo or W, the gap in r²SCAN is typically 0 to 15% below the measured edge of absorption, by our tests."], "caution": "Some of these results are doubtful; see the notes after them.", "structure": {"cell": {"a": 6.589, "b": 7.685, "c": 12.528}, "sites": [["La", "4c", 0.0486, 0.25, 0.5231], ["Ta", "4a", 0, 0, 0], ["Ta", "8d", 0.2188, 0.0022, 0.2836], ["O", "4c", 0.1918, 0.25, 0.3186], ["O", "4c", 0.2938, 0.25, 0.7959], ["O", "4c", 0.4364, 0.25, 0.5204], ["O", "8d", 0.0271, 0.0327, 0.1565], ["O", "8d", 0.0899, 0.017, 0.6657], ["O", "8d", 0.2165, 0.5278, 0.4568]], "relaxed_in": "r²SCAN", "starting_structure": "a measured one from the Crystallography Open Database"}, "values": {"host_band_gap_eV": 4.29, "stable_charges": null, "transition_levels": [{"charges": "+3/+2", "above_valence_band_eV": 0.93, "below_conduction_band_eV": 3.37}, {"charges": "+2/+1", "above_valence_band_eV": null, "below_conduction_band_eV": null}, {"charges": "+1/-1", "above_valence_band_eV": null, "below_conduction_band_eV": null}], "formation_energy_with_fermi_level_at_valence_band_top_eV": {"+3": -2.82, "+2": -1.89, "+1": null, "0": 2.37, "-1": 3.77}, "formation_energy_with_fermi_level_in_mid_gap_eV": null, "growth_for_these_energies": {"favours_the_defect": "most", "chemical_potentials_from_elements_at_0_K_eV": {"N": -1.03, "O": -3.63}, "in_equilibrium_with": ["N₂ gas at 1000 K and 1 bar", "solid LaTaO₄ from the Materials Project", "solid TaON from the Materials Project"]}, "unpaired_electrons": {"+3": 0, "+2": 1, "+1": 0, "-1": 0}, "capture_of_a_carrier": {"charge_before": 0, "captures": "electron", "zero_phonon_line_eV": 2.89, "relaxation_energy_eV": 1.17, "mean_phonon_energy_meV": 56, "huang_rhys_factor": 20.9, "classical_barrier_to_nonradiative_capture_eV": 0.63, "emission_peak_if_radiative_eV": 1.72, "emission_width_at_300_K_eV": 0.68}}, "ground_state": {"method": "r²SCAN", "program": "our DFT code", "energy_above_hull_meV_per_atom": 0, "magnetic_order": "none"}, "notes_on_the_results": {"notes": ["Charges from +3 to −1 were calculated, in a supercell of 104 atoms whose images lie 10.1 Å apart. There, at one mean-value k-point, away from Γ, VASP relaxed 19 defect structures with PBEsol, and then, with r²SCAN, the best at each charge that the defect held. A relaxation stops, often at its first step in the second functional, once it is predicted to gain under 4 meV more in the first or 8 meV in the second, and that gain is counted. One that runs out of steps may have up to 50 meV left. The size correction (after Kumagai and Oba) uses a static permittivity taken as 30 to over 200 by axis. In our DFT code's perturbation theory with r²SCAN a polar vibration is too near zero in frequency to fix the permittivity, and that vibration is taken as real and very soft. Of three sites it is on the one that is lowest at a charge of −1, by 0.20 and 0.31 eV in PBEsol. Its other charges were started only there, and on another site its levels may differ. Of the six sites that O has, only three were calculated.", "Aligned by the mean electrostatic potential, HSE06's valence-band top lies 0.69 eV below r²SCAN's, and its conduction-band bottom 0.33 eV above r²SCAN's, whose gap is 3.28 eV with the supercell's settings. These values leave out spin–orbit coupling, which narrows the ground state's gap by 0.03 eV. Unless it is said below, a deep level stays put while those edges move, so its depth changes by that edge's shift.", "At a charge of −1, it has 3 Ta at 1.91 to 2.13 Å and 1 O at 2.43 Å, where O had 3 Ta at 1.98 to 2.18 Å and 1 O at 2.39 Å. At a charge of +2, with one unpaired electron and 85% of the atoms' spin on one N and one O, it has 1 O at 1.35 Å and 2 Ta at 2.09 to 2.14 Å, where O had 3 Ta at 1.98 to 2.18 Å and 1 O at 2.39 Å (of which 1 Ta is now 3.11 Å away and 1 O is now 2.80 Å away), and lies 0.8 Å off the site, and one O atom has moved 0.8 Å towards the defect's site. At a charge of +3, it has 1 O at 1.26 Å and 1 Ta at 2.16 Å, where O had 3 Ta at 1.98 to 2.18 Å and 1 O at 2.39 Å (of which 2 Ta are now 2.22 to 3.14 Å away and 1 O is now 2.81 Å away), and lies 0.8 Å off the site, and one O atom has moved 0.9 Å towards the defect's site.", "At a charge of 0 the defect can capture an electron from the conduction-band bottom, which frees 2.89 eV. The atoms then move, by 2.8 amu^½ Å in mass-weighted distance, and give 1.17 eV to phonons, so the emission peaks at 1.72 eV. Of that relaxation, 0.32 eV is the correction for the cell's size, mostly for the ions' polarisation beyond it. The motion and its forces are only those within the cell. By the forces that set off that motion, the phonons' mean energy is 56 meV, and so the Huang–Rhys factor is 21. That makes the band 0.61 eV wide at half its height in the cold, and 0.68 eV at 300 K. The two states' parabolas cross 0.63 eV up, which is the classical barrier to capture without light. Any error in HSE06's gap passes into these energies. This capture is at the level (0/−1), 1.40 eV above the valence-band top and 2.89 eV below the conduction-band bottom. That isn't among the levels above, since the state at a charge of 0 misses being stable by 0.49 eV where it comes nearest. In that state, with one unpaired electron and 63% of the atoms' spin on one N, it has 3 Ta at 2.03 to 2.21 Å and 1 O at 2.43 Å, where O had 3 Ta at 1.98 to 2.18 Å and 1 O at 2.39 Å. Stiff modes rule the phonons' mean energy, so the Huang–Rhys factor is a lower bound. In our tests in GaN, this method's emission peaks were 0.15 to 0.9 eV too low.", "The closed shell at a charge of +1 came out unstable beside a stable open one, from whose structure it wasn't started. So a lower form or spin of it may have been missed, and its energy and levels aren't settled. That charge may be the lowest in mid-gap, so the energy there isn't settled.", "These numbers aren't settled, and are only for information. The charges that came out stable are +3, +2 and −1. With the Fermi level at the valence-band top, the formation energy came out at 0.32 eV at a charge of +1. Counted from the valence-band top, the runs put the level (+2/−1) at 1.89 eV. In mid-gap the formation energy came out at 1.62 eV.", "N₂ and O₂ are taken as no richer than at 1000 K and 1 bar, and all else is at 0 K. With the Fermi level less than 0.95 eV above the valence-band top, or less than 0.53 eV below the conduction-band bottom, its energy is below zero, so it would form until it had pushed the Fermi level back.", "Another form of this crystal is 4 meV per atom lower, so this one may be unstable to a distortion that this supercell can't hold."]}, "run_times": {"this_property": ["Our DFT code, r²SCAN single point (52 atoms, 18 k-points): 13 s on 16 vCPUs (AMD EPYC).", "Our DFT code, HSE06 single point (52 atoms, 8 k-points): 3.9 min on 16 vCPUs (AMD EPYC).", "Our DFT code, r²SCAN single point with band energies (52 atoms, 32 k-points, bands at 4 k-points): 14 s on 16 vCPUs (AMD EPYC).", "Our DFT code, r²SCAN DFPT Γ-point phonons, permittivity and Born charges with their ground state (52 atoms, 18 k-points, further k-points of its own for the field's response): 5.3 min on 16 vCPUs (AMD EPYC).", "Our DFT code, r²SCAN DFPT Γ-point phonons with their ground state (52 atoms, 72 k-points): 11 min on 16 vCPUs (AMD EPYC).", "pydefect, finite-size charge corrections, 22 runs: 2 to 5 s each on 4 vCPUs, summing to 74 s.", "Its runs, timed or not, include those on the perfect crystal, and any on an element, but not those behind its hull of competing phases."]}}